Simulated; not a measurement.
{"series": "Wet etching of SiH(SiH₃)₂–Br, with 3 further water molecules", "what_changes": "the etchant", "about": "These values are gathered from the members' own records, and the series may have further members that aren't given here. A pair of members is compared in the methods that have both. The methods disagree on it if two put it in opposite orders, each by more than any stated margin, and it's otherwise too close to tell if one is within that margin. Signs are counted likewise. A percentage is null where the mean size is within the margin. Agreement between methods doesn't show that they're right.", "quantities": [{"quantity": "the free-energy barrier at 25 °C, in kJ/mol, as the largest rise from the separate reactants, their complex or an intermediate", "methods_and_checks": ["Each cluster is a free molecule, whose name gives the bond that breaks after a dash, or as atoms 1 and 2 of its SMILES, and one step's rate isn't a film's etch rate. The functionals' values are def2-TZVPD single points by PySCF 2.15.1, in SMD water unless another continuum is named, on B3LYP-D4's structures, which a learned potential proposed, and with B3LYP-D4's vibrations. Any CCSD(T) is Psi4 1.11's DLPNO, with MP2's correction to the basis limit and ωB97M-V's solvation. The separate reactants are the cluster alone, and the etchant with its waters, each at 1 mol/L but for water, which is pure. Every method's barrier is along the path whose top is the lowest found by ωB97M-V, though it may start from a minimum beside that path, and every method's highest free energy is on that same path, which needn't be the lowest by the other methods. These calculations missed their check against measurements. ωB97M-V's barriers are 13 kJ/mol (17%) off on average for molecules in water, and order 49 of 53 clearly different pairs rightly, but its differences are about as far off as the measured ones are large. Against films' etch rates it's 27 kJ/mol (30%) off for Si, Ge and their compounds, and 44 (54%) too low for metals' oxides. It orders only 24 of 35 clear pairs of films rightly, and wrongly makes nitride faster than silica in dilute HF, and Ge slower than Si in H₂O₂.", {"for": ["OH⁻", "H₃O⁺ (hydrolysis)"], "about": "Water's own path also runs in such a bath, so a barrier above water's doesn't mean that this etchant slows the step."}, {"for": ["H₃O⁺ (hydrolysis)"], "about": "H₃O⁺ has to stay beside the bond, and one of its own few waters attacks, so its barrier is probably higher than in a bath. "}], "members": [{"member": "water", "note": "Associative. Its record lists a doubt.", "ωB97M-V": 22.8, "PBE0-D3(BJ)": 23.3, "r²SCAN-D4": 22.9, "LC-ωPBE-D3(BJ)": 22.3, "ωB97M-V in C-PCM": 26.8}, {"member": "OH⁻", "note": "Direct. Its record lists a doubt.", "ωB97M-V": 34.5, "PBE0-D3(BJ)": 38.0, "r²SCAN-D4": 35.3, "LC-ωPBE-D3(BJ)": 37.5, "ωB97M-V in C-PCM": 37.5}, {"member": "H₃O⁺ (hydrolysis)", "note": "Associative.", "PBE0-D3(BJ)": 56.9, "r²SCAN-D4": 55.9, "LC-ωPBE-D3(BJ)": 59.2, "ωB97M-V in C-PCM": 70.3}, {"member": "HF", "note": "Direct. Its record lists a doubt.", "ωB97M-V": 29.6, "PBE0-D3(BJ)": 32.5, "r²SCAN-D4": 31.4, "LC-ωPBE-D3(BJ)": 31.5, "ωB97M-V in C-PCM": 30.9}, {"member": "F⁻", "note": "Associative. Its record lists a doubt.", "ωB97M-V": 32.4, "PBE0-D3(BJ)": 37.0, "r²SCAN-D4": 32.0, "LC-ωPBE-D3(BJ)": 34.9, "ωB97M-V in C-PCM": 38.5}]}, {"quantity": "the path's highest free energy above the separate reactants at 25 °C, in kJ/mol", "methods_and_checks": ["Each cluster is a free molecule, whose name gives the bond that breaks after a dash, or as atoms 1 and 2 of its SMILES, and one step's rate isn't a film's etch rate. The functionals' values are def2-TZVPD single points by PySCF 2.15.1, in SMD water unless another continuum is named, on B3LYP-D4's structures, which a learned potential proposed, and with B3LYP-D4's vibrations. Any CCSD(T) is Psi4 1.11's DLPNO, with MP2's correction to the basis limit and ωB97M-V's solvation. The separate reactants are the cluster alone, and the etchant with its waters, each at 1 mol/L but for water, which is pure. Every method's barrier is along the path whose top is the lowest found by ωB97M-V, though it may start from a minimum beside that path, and every method's highest free energy is on that same path, which needn't be the lowest by the other methods. These calculations missed their check against measurements. ωB97M-V's barriers are 13 kJ/mol (17%) off on average for molecules in water, and order 49 of 53 clearly different pairs rightly, but its differences are about as far off as the measured ones are large. Against films' etch rates it's 27 kJ/mol (30%) off for Si, Ge and their compounds, and 44 (54%) too low for metals' oxides. It orders only 24 of 35 clear pairs of films rightly, and wrongly makes nitride faster than silica in dilute HF, and Ge slower than Si in H₂O₂.", {"for": ["OH⁻", "H₃O⁺ (hydrolysis)"], "about": "Water's own path also runs in such a bath, so a barrier above water's doesn't mean that this etchant slows the step."}, {"for": ["H₃O⁺ (hydrolysis)"], "about": "H₃O⁺ has to stay beside the bond, and one of its own few waters attacks, so its barrier is probably higher than in a bath. "}], "members": [{"member": "water", "ωB97M-V": 22.8, "PBE0-D3(BJ)": 23.3, "r²SCAN-D4": 22.9, "LC-ωPBE-D3(BJ)": 22.3, "ωB97M-V in C-PCM": 26.8}, {"member": "OH⁻", "ωB97M-V": 34.5, "PBE0-D3(BJ)": 38.0, "r²SCAN-D4": 35.3, "LC-ωPBE-D3(BJ)": 37.5, "ωB97M-V in C-PCM": 37.5}, {"member": "H₃O⁺ (hydrolysis)", "PBE0-D3(BJ)": 56.9, "r²SCAN-D4": 55.9, "LC-ωPBE-D3(BJ)": 59.2, "ωB97M-V in C-PCM": 70.3}, {"member": "HF", "ωB97M-V": 29.6, "PBE0-D3(BJ)": 32.5, "r²SCAN-D4": 31.4, "LC-ωPBE-D3(BJ)": 31.5, "ωB97M-V in C-PCM": 30.9}, {"member": "F⁻", "ωB97M-V": 32.4, "PBE0-D3(BJ)": 37.0, "r²SCAN-D4": 32.0, "LC-ωPBE-D3(BJ)": 34.9, "ωB97M-V in C-PCM": 38.5}]}, {"quantity": "the free energy of the whole reaction with the neutral reagent, between separate molecules with no explicit water at 25 °C, in kJ/mol", "methods_and_checks": ["Each cluster is a free molecule, whose name gives the bond that breaks after a dash, or as atoms 1 and 2 of its SMILES, and one step's rate isn't a film's etch rate. The functionals' values are def2-TZVPD single points by PySCF 2.15.1, in SMD water unless another continuum is named, on B3LYP-D4's structures, which a learned potential proposed, and with B3LYP-D4's vibrations. Any CCSD(T) is Psi4 1.11's DLPNO, with MP2's correction to the basis limit and ωB97M-V's solvation. The separate reactants are the cluster alone, and the etchant with its waters, each at 1 mol/L but for water, which is pure.", "Against eight measured equilibria, ωB97M-V's net reactions are 28 kJ/mol (109%) too favourable for the four in which HF replaces a borate's OH, and 6 (47%) off on average for the rest.", {"for": ["HF"], "about": "Against the NBS tables (Wagman et al., J. Phys. Chem. Ref. Data 11, Suppl. 2, 1982), ωB97M-V in SMD hydrates a lone HF 14 kJ/mol (43%) too weakly, and a water 4 kJ/mol (16%) too strongly, which by itself makes the side with HF too high."}], "members": [{"member": "water", "ωB97M-V": 19.3, "PBE0-D3(BJ)": 26.2, "r²SCAN-D4": 17.7, "LC-ωPBE-D3(BJ)": 21.7, "CCSD(T)": 22.3, "ωB97M-V in C-PCM": 12.8}, {"member": "HF", "ωB97M-V": -12.7, "PBE0-D3(BJ)": -2.8, "r²SCAN-D4": -14.4, "LC-ωPBE-D3(BJ)": -8.8, "CCSD(T)": -9.2, "ωB97M-V in C-PCM": -16.4}], "agreement": {"margin": 4.0, "all methods": {"on_each_member's_sign": {"agree": 1, "disagree": 0, "too_close_to_tell": 1}, "on_each_pair's_order": {"agree": 1, "disagree": 0}}, "PBE0-D3(BJ) against ωB97M-V": {"on_each_member's_sign": {"agree": 1, "disagree": 0, "too_close_to_tell": 1}, "on_each_pair's_order": {"agree": 1, "disagree": 0}, "mean_difference": 8.4, "mean_absolute_difference_as_percent_of_the_mean_size": 52.5, "mean_absolute_difference_in_changes_between_members_as_percent_of_their_mean_size": 9.4}, "r²SCAN-D4 against ωB97M-V": {"on_each_member's_sign": {"agree": 2, "disagree": 0}, "on_each_pair's_order": {"agree": 1, "disagree": 0}, "mean_difference": -1.65, "mean_absolute_difference_as_percent_of_the_mean_size": 10.3, "mean_absolute_difference_in_changes_between_members_as_percent_of_their_mean_size": 0.3}, "LC-ωPBE-D3(BJ) against ωB97M-V": {"on_each_member's_sign": {"agree": 2, "disagree": 0}, "on_each_pair's_order": {"agree": 1, "disagree": 0}, "mean_difference": 3.15, "mean_absolute_difference_as_percent_of_the_mean_size": 19.7, "mean_absolute_difference_in_changes_between_members_as_percent_of_their_mean_size": 4.7}, "CCSD(T) against ωB97M-V": {"on_each_member's_sign": {"agree": 2, "disagree": 0}, "on_each_pair's_order": {"agree": 1, "disagree": 0}, "mean_difference": 3.25, "mean_absolute_difference_as_percent_of_the_mean_size": 20.3, "mean_absolute_difference_in_changes_between_members_as_percent_of_their_mean_size": 1.6}, "ωB97M-V in C-PCM against ωB97M-V": {"on_each_member's_sign": {"agree": 2, "disagree": 0}, "on_each_pair's_order": {"agree": 1, "disagree": 0}, "mean_difference": -5.1, "mean_absolute_difference_as_percent_of_the_mean_size": 31.9, "mean_absolute_difference_in_changes_between_members_as_percent_of_their_mean_size": 8.8}}}]}